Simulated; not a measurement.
{"formula": "SrMoSbO6", "space_group": "P-31c", "property": "band gap and magnetic moments under pressure", "method": {"name": "r²SCAN+U (U = 2.7 eV on Mo), from cells of slightly less and more volume with the shape and atoms relaxed, at 0 K", "program": "dft", "known_error": "In our tests of r²SCAN on nine mostly stiff crystals without moments, the gap's dE/d ln V was on average 1.0 eV from the measured one and its dE/dP 7 meV per GPa, though a soft crystal's error per GPa can be many times that, and those tests say nothing of a magnet's slopes."}, "notes": ["The slopes leave out spin–orbit coupling, which can change them.", "The remaining notes are on the crystal's structure and ground state.", "The gap in r²SCAN+U may be too narrow, but a U on Mo or W can also open a gap in a crystal that is really a metal.", "r²SCAN+U can choose the wrong magnetic order, or give one to a crystal that really has none.", "A U can give moments to a compound with one d electron that really has none, as it does the metal SrVO₃, and VO₂, whose ions really pair."], "caution": "Some of these results are doubtful; see the notes after them.", "structure": {"cell": {"a": 5.324, "c": 10.585}, "sites": [["Sr", "2b", 0, 0, 0], ["Mo", "2c", "1/3", "2/3", 0.25], ["Sb", "2d", "2/3", "1/3", 0.25], ["O", "12i", 0.0013, 0.3878, 0.1464]], "relaxed_in": "r²SCAN+U (U = 2.7 eV on Mo)", "starting_structure": "a calculated one from the Alexandria database"}, "values": {"gap_slope_with_pressure_meV_per_GPa": -1.2, "gap_slope_with_log_volume_eV": 0.1, "least_direct_gap_slope_with_log_volume_eV": 0.06, "log_moment_slope_with_log_volume": 0.13, "hydrostatic_bulk_modulus_GPa": 83.2}, "ground_state": {"method": "r²SCAN+U", "program": "dft", "energy_above_hull_meV_per_atom": 89, "band_gap_eV": 1.57, "band_gap_with_spin_orbit_eV": 1.56, "magnetic_order": "antiferromagnetic"}, "notes_on_the_results": {"notes": ["With 2% less and more volume (steps of 0.02 in ln V), and the shape and atoms relaxed, in the same magnetic order, the pressure changes by +1.74 and −1.59 GPa, which is a bulk modulus of 83.2 GPa. Each 1% of volume changes a by 0.13% and c by 0.73%.", "The r²SCAN+U gap changes by −1 meV when squeezed and by +3 meV when stretched, so dE/d ln V is 0.10 eV and dE/dP is −1.2 meV per GPa. The two sides differ, so that slope is rough.", "The least direct gap changes by 0 meV when squeezed and by +2 meV when stretched, so its dE/d ln V is 0.06 eV and its dE/dP is −0.7 meV per GPa. The two sides differ, so that slope is rough.", "The integral of the spin density's size, which is 0.12 μB per atom, changes by −0.25% when squeezed and by +0.26% when stretched, so d ln m/d ln V is 0.13.", "A slope of under 1 eV in the volume is within the method's error, so even its sign is unsure."]}, "run_times": {"this_property": ["r²SCAN+U relaxation in a fixed cell, 7 runs (36 atoms, 72 k-points, spin-polarised): from 44 s (2 steps) to 1.8 min (7 steps) on 16 vCPUs (AMD EPYC), summing to 9.2 min.", "r²SCAN+U single point with band energies, 3 runs (36 atoms, 72 k-points, spin-polarised): from 41 s (bands at 18 k-points) to 94 s (bands at 64 k-points) on 16 vCPUs (AMD EPYC), summing to 3.1 min.", "Together these used 3.3 vCPU-hours."]}}